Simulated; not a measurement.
{"formula": "Na4CuIn3O8", "space_group": "C2/m", "property": "electric field gradients and quadrupole couplings", "method": {"name": "r²SCAN", "program": "dft", "known_error": "In our tests on 74 crystals, 83 quadrupole couplings of various elements lay typically 10% from the measured ones, and within 25% four times in five, though small ones can be far off."}, "notes": ["The gradients are for atoms at rest. Vzz is the tensor's principal value of largest size. A coupling is the size of eQVzz/h, for the isotope's tabulated quadrupole moment Q (Stone, IAEA, INDC(NDS)-0833, 2021). A site's number counts its element's sites in the structure's order.", "Spin–orbit coupling is left out, which can move the gradients at and beside In. In our tests it moved some heavy elements' by next to nothing, and Bi's in Bi₂Se₃ by over half.", "The remaining notes are on the crystal's structure and ground state.", "The gap of an oxide of Zn, Cd, In or tetravalent Sn in r²SCAN is often half the real one."], "caution": "Some of these results are doubtful; see the notes after them.", "structure": {"cell": {"a": 11.421, "b": 6.231, "c": 6.451, "beta": 122.49}, "sites": [["Na", "2a", 0, 0, 0], ["Na", "2b", 0, 0.5, 0], ["Na", "4e", 0.25, 0.25, 0], ["Cu", "2c", 0, 0, 0.5], ["In", "2d", 0, 0.5, 0.5], ["In", "4f", 0.25, 0.25, 0.5], ["O", "4i", 0.2706, 0, 0.2853], ["O", "4i", 0.2725, 0, 0.7433], ["O", "8j", 0.0143, 0.2185, 0.3093]], "relaxed_in": "r²SCAN", "starting_structure": "a calculated one from the Alexandria database"}, "values": {"sites": {"Na1": {"Vzz_1e21_V_per_m2": -1.87, "asymmetry": 0.39, "isotope": "23Na", "quadrupole_coupling_size_MHz": 4.7, "highest_NQR_line_MHz": 2.41}, "Na2": {"Vzz_1e21_V_per_m2": -3.68, "asymmetry": 0.01, "isotope": "23Na", "quadrupole_coupling_size_MHz": 9.27, "highest_NQR_line_MHz": 4.63}, "Na3": {"Vzz_1e21_V_per_m2": 1.38, "asymmetry": 0.5, "isotope": "23Na", "quadrupole_coupling_size_MHz": 3.46, "highest_NQR_line_MHz": 1.8}, "Cu": {"Vzz_1e21_V_per_m2": -19.6, "asymmetry": 0.04, "Vzz_axis": "at 90° to its shortest bond (to O)", "isotope": "63Cu", "quadrupole_coupling_size_MHz": 104, "highest_NQR_line_MHz": 52.0}, "In1": {"Vzz_1e21_V_per_m2": 9.32, "asymmetry": 0.56, "isotope": "115In", "quadrupole_coupling_size_MHz": 174, "highest_NQR_line_MHz": 28.2}, "In2": {"Vzz_1e21_V_per_m2": 12.3, "asymmetry": 0.77, "isotope": "115In", "quadrupole_coupling_size_MHz": 230, "highest_NQR_line_MHz": 36.4}, "O1": {"Vzz_1e21_V_per_m2": 2.06, "asymmetry": 0.87, "isotope": "17O", "quadrupole_coupling_size_MHz": 1.28, "highest_NQR_line_MHz": 0.345}, "O2": {"Vzz_1e21_V_per_m2": -4.36, "asymmetry": 0.53, "isotope": "17O", "quadrupole_coupling_size_MHz": 2.7, "highest_NQR_line_MHz": 0.771}, "O3": {"Vzz_1e21_V_per_m2": 9.35, "asymmetry": 0.27, "isotope": "17O", "quadrupole_coupling_size_MHz": 5.78, "highest_NQR_line_MHz": 1.71}}}, "ground_state": {"method": "r²SCAN", "program": "dft", "energy_above_hull_meV_per_atom": 55, "magnetic_order": "none"}, "notes_on_the_results": {"notes": ["By Löwdin's projections, Cu's d orbitals hold 9.17 electrons, and dxy + dx²−y² − (dxz + dyz)/2 − dz² is −0.72, with z along the axis of Vzz. These counts move charge from anions to cations, so they compare only between sites with like neighbours, and to about 0.03 electron. A positive imbalance makes Vzz more positive, but uneven p orbitals, which aren't counted, often outweigh it.", "Where the asymmetry is near 1, Vzz's sign and axis say little."]}, "run_times": {"this_property": ["r²SCAN single point with electric field gradients (16 atoms, 200 k-points): 5 s on 16 vCPUs (AMD EPYC).", "r²SCAN single point (16 atoms, 200 k-points): 7 s on 16 vCPUs (AMD EPYC).", "Together these used 3.2 vCPU-minutes."]}}